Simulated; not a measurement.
{"formula": "Rb2NpF8", "space_group": "I4/mmm", "property": "electric field gradients and quadrupole couplings", "method": {"name": "r²SCAN+U (U = 1 eV on Np)", "program": "dft", "known_error": "In our tests on 74 crystals, none a known magnet or with a U, 83 quadrupole couplings lay typically 10% from the measured ones, but small ones can be far off, and in four salts with nearly degenerate d orbitals Fe's Mössbauer splittings were mostly 1.6 to 3 times too large."}, "notes": ["The gradients are for atoms at rest. Vzz is the tensor's principal value of largest size. A coupling is the size of eQVzz/h, for the isotope's tabulated quadrupole moment Q (Stone, IAEA, INDC(NDS)-0833, 2021).", "Spin–orbit coupling is left out, which can move the gradients at and beside Np. In our tests it moved some heavy elements' by next to nothing, and Bi's in Bi₂Se₃ by over half.", "The gradients are those of the magnetic state, whose order, uneven filling of the orbitals or slight distortion can give a site a gradient or an asymmetry that the structure's symmetry forbids. Where it makes a site's atoms differ, the largest is given. An NQR line leaves out the hyperfine field of that order, which would split it.", "The remaining notes are on the crystal's structure and ground state.", "The ground state's moments on neptunium are the spins alone, without the orbital moments that spin–orbit coupling brings. The real moments on neptunium, and their order, may be quite different, or they may vanish.", "With spin–orbit coupling a gap in r²SCAN+U is usually too narrow, so it needn't be nearer the real one than the gap without.", "r²SCAN+U can choose the wrong magnetic order, or give one to a crystal that really has none."], "caution": "The crystal's structure or ground state is in some doubt; see the notes after the results.", "values": {"sites": {"Rb": {"Vzz_1e21_V_per_m2": 1.69, "asymmetry": 0.0, "Vzz_axis": "along c", "isotope": "87Rb", "quadrupole_coupling_size_MHz": 5.46, "highest_NQR_line_MHz": 2.73}, "Np": {"Vzz_1e21_V_per_m2": null}, "F": {"Vzz_1e21_V_per_m2": 9.87, "asymmetry": 0.07}}}, "structure": {"cell": {"a": 6.646, "c": 10.94}, "sites": [["Rb", "4d", 0, 0.5, 0.25], ["Np", "2a", 0, 0, 0], ["F", "16m", 0.184, 0.184, 0.1115]], "relaxed_in": "r²SCAN+U (U = 1 eV on Np)", "starting_structure": "a calculated one, made by putting other elements into a structure from the Materials Project or the Crystallography Open Database and relaxing it with the learned potential PET-OMat"}, "ground_state": {"method": "r²SCAN+U", "program": "dft", "energy_above_hull_meV_per_atom": 0, "magnetic_order": "ferromagnetic", "kind_of_order_is_decided_in_this_method": false}, "notes_on_the_results": {"notes": ["In 10²¹ V/m², Vzz comes out as +3.7 (asymmetry 0.00) at Np. That isn't given as a value, since the f shell may be partly filled, and this calculation can't be relied on for which of its orbitals are filled.", "The remaining notes are on the crystal's structure and ground state.", "The magnetic order is undecided, since the lowest states are too close to rank with confidence.", "The gap depends on the order: in r²SCAN+U and on the same k-points, another state, with opposed spins and no net moment, has a gap that is 0.09 eV wider.", "The electrons with a U may settle in several states, and this is the lowest that a search found in this cell."]}, "run_times": {"this_property": ["r²SCAN+U single point with electric field gradients (11 atoms, 200 k-points, spin-polarised): 43 s on 4 vCPUs (Intel Xeon)."]}}